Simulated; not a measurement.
{"formula": "PbGdAgS3", "space_group": "C2/m", "property": "relaxed structure and formation energy", "method": {"name": "r²SCAN", "program": "dft", "known_error": "On compounds other than oxides and halides in our tests, it missed measured formation enthalpies by 0.06 eV per atom and volumes by 1.6% on average. Its competing phases and elements may have used any of our builds. Put on one zero, their energies agreed within 0.13 meV per atom in nine of ten, but about one magnetic run in fifty ended in another state."}, "notes": ["A learned potential took the relaxation's first steps, and DFT finished it. No distortion of lower symmetry was looked for, except any that an order of spins or orbitals brings, so the crystal may be unstable against one.", "The values with spin–orbit coupling rest on a further run, with no atom moved and the spins started along c. All the others leave it out. In our tests on four compounds of Pb, formation energies lay 0.12 eV per atom below measured enthalpies on average without the coupling, and 0.03 below with it.", "The hull is built from a list of measured and predicted phases of these elements, in the same method. Most of those were relaxed by a learned potential and then loosely by DFT, which in a few left the potential's cell as it was.", "In our tests the cohesive energies of 22 transition metals missed by 0.4 eV per atom on average, and a compound carries its elements' errors in proportion.", "Without spin–orbit coupling, which lowers free atoms of Tl, Pb, Bi and Po, the cohesive energy is too high.", "A label such as S1 counts that element's sites, in the structure's order.", "Our list of phases has no other structure of this formula, so none was compared.", "The gap in r²SCAN is typically 20 to 30% too narrow, by our tests.", "With spin–orbit coupling a gap in r²SCAN is usually too narrow, so it needn't be nearer the real one than the gap without.", "r²SCAN can choose the wrong magnetic order, or give one to a crystal that really has none."], "values": {"formation_energy_eV_per_atom": -1.22, "energy_above_hull_meV_per_atom": 21, "cohesive_energy_eV_per_atom": 4.32, "band_gap_eV": 1.45, "gap_is_direct": false, "least_direct_gap_eV": 1.46, "density_g_per_cm3": 6.7, "volume_Å3_per_atom": 23.48, "magnetic_order": "antiferromagnetic", "kind_of_order_is_decided_in_this_method": true, "net_moment_μB_per_formula_unit": 0.0, "formation_energy_with_spin_orbit_eV_per_atom": -1.174, "band_gap_with_spin_orbit_eV": 1.27, "dimensions_of_bonding": 3, "is_polar": false, "nearest_neighbours_Å": {"Ag–S": 2.54, "Gd–S": 2.76, "Pb–S": 3.0}, "neighbours": {"Ag": "5 S (4 at 2.54 to 2.68 and 1 at 3.29 Å)", "Pb": "7 S at 3.00 to 3.18 Å", "Gd": "6 S (2 at 2.76, 1 at 2.77 and 3 at 2.79 Å) [GdS₆ octahedron, angles 84 to 96°]", "S1": "2 Ag at 2.54 Å (180° apart) and 4 Pb at 3.00 Å", "S2": "4 Ag at 2.63 Å and 2 Gd at 2.77 Å", "S3": "3 Gd at 2.79 Å, 2 Pb at 3.07 Å and 1 Ag at 3.29 Å", "S4": "1 Ag at 2.68 Å, 2 Gd at 2.76 Å and 3 Pb (2 at 3.14 and 1 at 3.18 Å)"}, "shortest_distances_of_other_pairs_Å": {"Ag–Ag": 3.45, "Ag–Gd": 3.52, "Ag–Pb": 3.74, "Pb–Pb": 3.97, "Gd–Gd": 3.97}, "lowest_mixture_of_other_formulas": [{"formula": "GdAgS2", "space_group": "P4_32_12", "share_of_atoms": 0.667, "formation_energy_eV_per_atom": -1.529, "structure_is_from": "the Materials Project"}, {"formula": "PbS", "space_group": "Fm-3m", "share_of_atoms": 0.333, "formation_energy_eV_per_atom": -0.666, "structure_is_from": "the Materials Project"}], "energy_above_that_mixture_meV_per_atom": 21}, "structure": {"cell": {"a": 17.433, "b": 3.974, "c": 8.384, "beta": 103.99}, "sites": [["Ag", "4i", 0.0219, 0, 0.7118], ["Pb", "4i", 0.3672, 0, 0.9283], ["Gd", "4i", 0.336, 0, 0.4121], ["S", "2a", 0, 0, 0], ["S", "2d", 0, 0.5, 0.5], ["S", "4i", 0.172, 0, 0.3589], ["S", "4i", 0.1796, 0, 0.8216]], "relaxed_in": "r²SCAN", "before_relaxation": {"source": "a calculated one from the Open Quantum Materials Database", "space_group": "C2/m", "cell": {"a": 17.496, "b": 3.982, "c": 8.407, "beta": 103.83}, "sites": [["Ag", "4i", 0.0241, 0, 0.7124], ["Pb", "4i", 0.3668, 0, 0.9264], ["Gd", "4i", 0.336, 0, 0.4116], ["S", "2a", 0, 0, 0], ["S", "2d", 0, 0.5, 0.5], ["S", "4i", 0.1727, 0, 0.3605], ["S", "4i", 0.1805, 0, 0.8224]]}}, "notes_on_the_results": {"notes": ["Through its 5 S, Ag shares edges with 1 Ag, 4 Pb and 4 Gd, and corners with 5 Ag (Ag–S–Ag 98 to 180°), 1 Pb and 1 Gd. Through its 7 S, Pb shares faces with 2 Pb, edges with 4 Ag, 3 Pb and 4 Gd, and corners with 1 Ag, 2 Pb and 4 Gd. Through its 6 S, Gd shares edges with 4 Ag, 4 Pb and 4 Gd, and corners with 1 Ag, 4 Pb and 1 Gd (Gd–S–Gd 180°).", "The formation energy is relative to fcc Ag, fcc Pb, ferromagnetic hcp Gd and orthorhombic S₈.", "The band gap is indirect, from Γ to the zone-boundary point k = (1, 0, 0). The least direct gap lies at the zone-boundary point k = (1, 0, 0). Here k is in the reciprocal axes of the conventional cell."]}, "run_times": {"relaxation_and_ground_state": ["The learned potential PET-OMat, first guess at the structure, which DFT may not use (12 atoms): 7 s on 4 vCPUs (AMD EPYC).", "r²SCAN single point, 11 runs (spin-polarised): from 13 s (12 atoms, 24 k-points, light settings) to 36 s (24 atoms, 12 k-points, light settings) on 4 vCPUs (Intel Xeon), summing to 4.9 min.", "r²SCAN single point, 2 runs (24 atoms, 18 k-points, spin-polarised, light settings): 12 to 17 s each on 16 vCPUs (Intel Xeon).", "r²SCAN relaxation, 3 runs (12 atoms, spin-polarised): from 11 s (36 k-points, 7 steps) to 40 s (160 k-points, 2 steps) on 16 vCPUs, summing to 62 s.", "r²SCAN single point with band energies, 2 runs (12 atoms, 160 k-points, spin-polarised): 37 s (bands at 10 k-points) and 58 s (bands at 60 k-points) on 16 vCPUs (Intel Xeon).", "r²SCAN single point with band energies (12 atoms, 24 k-points, bands at 10 k-points, spin-polarised): 32 s on 4 vCPUs (Intel Xeon).", "r²SCAN+SOC single point with band energies, 2 runs (12 atoms, 24 k-points): 22 s (bands at 10 k-points) and 44 s (with a search for the band edges over many further k-points) on 16 vCPUs.", "Together these used 89 vCPU-minutes."]}}